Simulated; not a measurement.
{"formula": "MgRuZn3", "space_group": "P2/m", "property": "orbital make-up of the electronic states", "method": {"name": "r²SCAN, with Löwdin's projections of the states", "program": "our DFT code", "known_error": "In our tests on 61 crystals, our DFT code and VASP agreed within 0.05 eV on a centre and 1 point on a share nine times in ten, but another choice of orbitals often changes a share by 10 to 60% of itself, and typically moves a centre by 0.1 eV, or by 0.3 for an early metal's d and 0.7 for a metal's p."}, "notes": ["Our DFT code projects the states on free atoms' orbitals, made orthogonal by Löwdin's method, and our own script averages over energy, so counts and shares are approximate.", "A shell's centre is the mean energy of the middle 80% of its filled states, over all its element's atoms, and its marks are the means around their 10% and 90% points. Its count includes its share of the bonds, so a formally empty shell has one too.", "In our tests against measurement (in arXiv:1505.05245 and arXiv:2007.11150), r²SCAN put the d states of Zn and Cd 1.6 to 3.2 eV too high.", "Energies are from the Fermi level, and states are counted down to −12 eV, or −17 for Zn 3d. A shell may have gaps between its marks, so its centre is a mean and needn't be a level. Weight in a distant band can pull a mark far out, and the centre too.", "Densities of states are of both spins, and are converged to about 5%, except beside narrow peaks and in dips. Those at the Fermi level are averaged over about 0.1 eV, so beside a steep edge they take in its tail."], "caution": "Some of these results are doubtful; see the notes after them.", "structure": {"cell": {"a": 6.684, "b": 5.375, "c": 8.651, "beta": 110.83}, "sites": [["Mg", "2m", 0.1305, 0, 0.3099], ["Mg", "2n", 0.2673, 0.5, 0.8936], ["Ru", "2m", 0.2837, 0, 0.8862], ["Ru", "2n", 0.1447, 0.5, 0.3118], ["Zn", "2i", 0, 0.2413, 0], ["Zn", "2l", 0.5, 0.2656, 0.5], ["Zn", "4o", 0.1842, 0.2595, 0.6076], ["Zn", "4o", 0.4098, 0.2434, 0.1832]], "relaxed_in": "r²SCAN", "starting_structure": "a calculated one from the Alexandria database"}, "values": {"filled_shells": {"Ru 4d": {"electrons_per_atom": 8.1, "centre_eV": -2.07, "lower_mark_eV": -4.3, "upper_mark_eV": -0.7}, "Zn 3d": {"electrons_per_atom": 10.0, "centre_eV": -7.62, "lower_mark_eV": -8.1, "upper_mark_eV": -7.1}}, "states_at_the_fermi_level_per_eV_per_atom": 0.41, "mean_states_per_eV_per_atom_in_ranges_from_the_fermi_level": {"−1.5 to 0 eV": 0.47, "−0.3 to 0 eV": 0.4, "0 to 0.3 eV": 0.43, "0 to 1.5 eV": 0.37}, "shares_at_the_fermi_level_percent": {"Ru 4d": 50, "Zn 3d": 1, "the rest": 49}, "states_at_the_fermi_level_per_eV_per_atom_of_its_element": {"Ru 4d": 1.03, "Zn 3d": 0.009}}, "ground_state": {"method": "r²SCAN", "program": "our DFT code", "energy_above_hull_meV_per_atom": 117, "magnetic_order": "antiferromagnetic", "kind_of_order_is_decided_in_this_method": false}, "notes_on_the_results": {"notes": ["Within 1.5 eV of the Fermi level the density of states, per eV and atom and averaged over about 0.1 eV, is highest (0.93) at the lower end of that range. Within 1.5 eV of the Fermi level it is lowest (0.26) at +1.45 eV.", "The rest of the states lies in shells that aren't named, such as most elements' outer s, or in no orbital, as between the atoms. At the Fermi level it is so large that the named shells are a poor description. Most metals' empty p shells aren't projected on, so their neighbours' counts and shares take in part of that weight.", "The remaining notes are on the crystal's structure and ground state.", "The magnetic order is undecided, since the lowest states are too close to rank with confidence. Only some starts reach its moments, and DFT often gives such a metal moments that the real one lacks, so this one's may not be real.", "The ground state leaves out spin–orbit coupling, which is strong on Ru, and can change or remove the moments, and with them the order and any gap."]}, "run_times": {"this_property": ["Our DFT code, r²SCAN single point with density of states (40 atoms, 126 k-points, 480-point k-mesh for the density of states, spin-polarised): 34 min on 16 vCPUs (Intel Xeon)."]}}